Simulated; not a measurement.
{"formula": "MgInAlTe4", "space_group": "I-4", "property": "point defect", "of": {"defect": "Al vacancy"}, "method": {"name": "HSE06 supercell at one k-point, with the atoms held where r²SCAN+rVV10 left them after a search in PBEsol, and corrected for its size", "program": "VASP 6.6.1, with our DFT code for the band gap and the permittivities, and pydefect 0.10.1 for the correction", "known_error": "This sort of defect wasn't checked systematically, but donors' levels deeper than 0.1 eV were 0.3 eV from measured ones on average, and anion vacancies' 0.5 eV; it binds localised holes less deeply than our study in r²SCAN, by up to 2 eV in the widest gaps."}, "notes": ["Charges from +3 to −3 were calculated, in a supercell of 56 atoms whose images lie 12.4 Å apart. There, at one mean-value k-point, away from Γ, VASP relaxed 42 defect structures with PBEsol, and then, with r²SCAN+rVV10, the best at each charge that the defect held. A relaxation stops, often at its first step in the second functional, once it is predicted to gain under 4 meV more in the first or 8 meV in the second, and that gain is counted. One that runs out of steps may have up to 50 meV left. The size correction (after Kumagai and Oba) uses a static permittivity of 9.2 to 10.1 by axis.", "Each charge's spin was chosen at a k-point that splits degenerate levels, and in PBEsol unless another came close there, so a higher one may be the true one. Only the nearest neighbours are listed, so longer bonds may be left out.", "The remaining notes are on the crystal's structure and ground state.", "The gap in r²SCAN+rVV10 is typically 20 to 30% too narrow, by our tests.", "With spin–orbit coupling a gap in r²SCAN+rVV10 is usually too narrow, so it needn't be nearer the real one than the gap without."], "caution": "Some of these results are doubtful; see the notes after them.", "structure": {"cell": {"a": 6.198, "c": 12.212}, "sites": [["Mg", "2a", 0, 0, 0], ["In", "2c", 0, 0.5, 0.25], ["Al", "2b", 0, 0, 0.5], ["Te", "8g", 0.2144, 0.2608, 0.6303]], "relaxed_in": "r²SCAN+rVV10", "starting_structure": "a calculated one, made by putting other elements into a structure from the Materials Project or the Crystallography Open Database and relaxing it with the learned potential PET-OMat"}, "values": {"host_band_gap_eV": 2.18, "stable_charges": [3, 2, 1, 0, -1, -2, -3], "transition_levels": [{"charges": "+3/+2", "above_valence_band_eV": 0.27, "below_conduction_band_eV": 1.91}, {"charges": "+2/+1", "above_valence_band_eV": 0.53, "below_conduction_band_eV": 1.65}, {"charges": "+1/0", "above_valence_band_eV": 0.58, "below_conduction_band_eV": 1.6}, {"charges": "0/-1", "above_valence_band_eV": 0.96, "below_conduction_band_eV": 1.23}, {"charges": "-1/-2", "above_valence_band_eV": 1.26, "below_conduction_band_eV": 0.92}, {"charges": "-2/-3", "above_valence_band_eV": 1.7, "below_conduction_band_eV": 0.48}]}, "ground_state": {"method": "r²SCAN+rVV10", "program": "our DFT code", "energy_above_hull_meV_per_atom": 0, "magnetic_order": "none"}, "notes_on_the_results": {"notes": ["VASP then ran HSE06 on eight of the defect's structures and on the perfect cell, with the atoms held. Those are the states that were stable in r²SCAN or might become so, and the hybrid hasn't tested any other charge. The valence-band top is the perfect cell's highest level, moved by r²SCAN's step from its k-point to the true top, and the gap of 2.2 eV is HSE06's by our DFT code. These values leave out spin–orbit coupling, which narrows the ground state's gap by 0.24 eV.", "As the Fermi level rises through the gap, the defect's charge goes from +3 to +2, then +1, then 0, then −1, then −2, then −3. (+3/+2) lies 0.27 eV above the valence-band top and 1.91 eV below the conduction-band bottom. (+2/+1) lies 0.53 eV above the valence-band top and 1.65 eV below the conduction-band bottom. (+1/0) lies 0.58 eV above the valence-band top and 1.60 eV below the conduction-band bottom. (0/−1) lies 0.96 eV above the valence-band top and 1.23 eV below the conduction-band bottom. (−1/−2) lies 1.26 eV above the valence-band top and 0.92 eV below the conduction-band bottom. (−2/−3) lies 1.70 eV above the valence-band top and 0.48 eV below the conduction-band bottom.", "Counting from the valence-band top, the study from r²SCAN+rVV10's energies, in the same gap, has (+3/+2) at 0.27 eV; (+2/+1) at 0.35 eV; (+1/0) at 0.47 eV; (0/−1) at 0.84 eV; (−1/−2) unsettled at 1.27 eV; (−2/−3) at 1.77 eV. That study's energy at a charge of −2 isn't plain r²SCAN's, whose self-interaction tends to spread a carrier. The trapped hole's energy is taken from its orbital, as calculated in the same structure without that carrier.", "At a charge of −3, its 4 nearest Te (at first 2.63 Å away) move about 0.2 Å inwards. At a charge of −2, with one unpaired electron and 81% of the atoms' spin on two Te, its 4 nearest Te (at first 2.63 Å away) move by up to 0.6 Å inwards. At a charge of −1, with two unpaired electrons and 83% of the atoms' spin on four Te, its 4 nearest Te (at first 2.63 Å away) move by 0.1 to 0.4 Å inwards. At a charge of 0, with one unpaired electron and 81% of the atoms' spin on two Te, one Te atom nearby moves 1.2 Å towards the site, and then has 1 Mg at 2.89 Å, 1 In at 2.90 Å and 1 Te at 2.91 Å. At a charge of +1, one Te atom nearby moves 1.2 Å towards the site, and then has 1 Mg at 2.88 Å, 1 In at 2.90 Å and 1 Te at 2.93 Å, while one other Te atom moves 1.1 Å towards the site, and 4 atoms have between them formed 2 Te–Te bonds of 2.93 Å.", "With self-interaction taken out, the study in r²SCAN traps a hole 1.77 eV from the valence-band top, at a charge of −2. Methods can differ by half an eV or more on such a carrier, even on one structure.", "At a charge of −1 or above, the vacancy's holes can bond the anions around it in many ways. So further starting structures brought those anions together, or moved one towards the empty site. The most promising new structures, if any, were also relaxed in r²SCAN+rVV10, and count where it finds them clearly lower. A still lower one isn't ruled out. That near the valence-band top, and at so high a charge, (+3/+2) may not lie in the gap at all, given the error of the correction for the cell's size.", "In r²SCAN another spin lay about as low at a charge of −1. The hybrid wasn't run with that spin, so such a charge may be more stable than it seems here.", "The charge +1 is stable by only 0.02 eV, which is within this method's error, so it may not be stable at all."]}, "run_times": {"this_property": ["Our DFT code, r²SCAN single point, 2 runs (7 atoms): 9 s (36 k-points) and 17 s (200 k-points) on 4 vCPUs (AMD EPYC).", "Our DFT code, r²SCAN single point with band energies, 2 runs (7 atoms, 36 k-points): 12 s (bands at 27 k-points) and 20 s (bands at 62 k-points) on 4 vCPUs (AMD EPYC).", "Our DFT code, HSE06 single point with band energies (7 atoms, 4×4×4 k-mesh, bands at 2 k-points): 43 s on 16 vCPUs (AMD EPYC).", "Our DFT code, r²SCAN single point with band energies (7 atoms, 75 k-points, bands at 4 k-points): 11 s on 4 vCPUs (Intel Xeon 6975P-C).", "Our DFT code, r²SCAN DFPT Γ-point phonons, permittivity and Born charges with their ground state (7 atoms, 75 k-points, 7×7×7 k-mesh for the density and further k-points of its own for the field's response): 2.9 min on 4 vCPUs (AMD EPYC).", "pydefect, finite-size charge corrections, 59 runs: 1 to 5 s each on 4 vCPUs, summing to 2.3 min.", "Its runs, timed or not, include those on the perfect crystal, and the semilocal search for the defect's structures."]}}